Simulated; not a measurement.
{"formula": "Sc2ZrPd4Si4", "space_group": "Immm", "property": "Bader charges", "method": {"name": "r²SCAN, with Bader's analysis of the density", "program": "our DFT code", "known_error": "In our tests on over 100 crystals, our DFT code's and VASP's mean charges of an element differed by 0.01 e in the median, and by about 0.3 e at most, in perchlorates, where our DFT code's match a calculation with all the electrons."}, "notes": ["Sites are numbered by element in the order of the structure's list, and are given only where an element's atoms differ by 0.05 e or more.", "A Bader charge is not an oxidation state: in a salt it's usually smaller, and in an alloy it also counts how the atoms share the space.", "Our own script averages the atoms' charges, and gives any maximum of the density on a bond between two like atoms of a non-metal or metalloid to those atoms.", "Electrons between the atoms, as in an electride, count as an atom's unless the density has a maximum there."], "structure": {"cell": {"a": 3.951, "b": 6.804, "c": 13.137}, "sites": [["Sc", "4i", 0, 0, 0.378], ["Zr", "2b", 0, 0.5, 0.5], ["Pd", "8l", 0, 0.2025, 0.1742], ["Si", "4g", 0, 0.3127, 0], ["Si", "4j", 0.5, 0, 0.2177]], "relaxed_in": "r²SCAN", "starting_structure": "a calculated one from the Open Quantum Materials Database"}, "values": {"mean_charges_e": {"Sc": 1.6, "Zr": 1.6, "Pd": -0.93, "Si": -0.27}, "charges_of_unlike_sites_e": {"Si1": -0.76, "Si2": 0.22}, "mean_basin_volumes_Å3": {"Sc": 10.5, "Zr": 15.5, "Pd": 18.6, "Si": 16.4}}, "ground_state": {"method": "r²SCAN", "program": "our DFT code", "energy_above_hull_meV_per_atom": 7, "magnetic_order": "none"}, "run_times": {"this_property": ["Our DFT code, r²SCAN single point with Bader charges (11 atoms, 540 k-points): 40 s on 4 vCPUs (AMD EPYC)."]}}